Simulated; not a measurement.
{"formula": "InGeTe3", "space_group": "P-31m", "property": "quasiparticle band gap", "method": {"name": "G₀W₀ from r²SCAN, without phonons or spin–orbit coupling, but for the values that name the coupling", "program": "dft", "known_error": "In our tests on 16 semiconductors with heavy atoms, none an oxide, G₀W₀ from r²SCAN missed the measured band gap by 0.2 eV on average without spin–orbit coupling, and by 0.13 with it."}, "notes": ["For the gap with spin–orbit coupling, each band edge is moved as the coupling moves it in r²SCAN.", "The DFT code gives the quasiparticle levels, and our own scripts extrapolate them in plane waves and k-points and interpolate them onto a denser mesh of k-points."], "structure": {"cell": {"a": 7.145, "c": 7.215}, "sites": [["In", "2c", "1/3", "2/3", 0], ["Ge", "2e", 0, 0, 0.1667], ["Te", "6k", 0.3468, 0, 0.2639]], "relaxed_in": "r²SCAN+rVV10", "starting_structure": "a calculated one, made by putting other elements into a structure from the Materials Project or the Crystallography Open Database and relaxing it with the learned potential PET-OMat"}, "values": {"band_gap_eV": 1.15, "gap_type": "indirect", "valence_top_at": "K", "conduction_bottom_at": "Γ", "least_direct_gap_eV": 1.39, "least_direct_gap_at": "Γ", "numerical_error_eV": 0.06, "quasiparticle_weight_at_valence_top": 0.75, "quasiparticle_weight_at_conduction_bottom": 0.77, "gap_between_the_same_states_in_r²SCAN_eV": 0.76, "gap_between_the_same_states_with_bare_exchange_eV": 5.3, "band_gap_with_spin_orbit_eV": 0.92, "least_direct_gap_with_spin_orbit_eV": 1.13}, "ground_state": {"method": "r²SCAN+rVV10", "program": "dft", "energy_above_hull_meV_per_atom": 0, "band_gap_eV": 0.73, "band_gap_with_spin_orbit_eV": 0.49, "magnetic_order": "none"}, "notes_on_the_results": {"notes": ["G₀W₀ starts from r²SCAN without rVV10, whose gap on this structure is 0.75 eV.", "In r²SCAN+rVV10 the valence-band top is at A, where G₀W₀'s band is too near its own top to tell which is higher.", "On 27 k-points, with the screening and the empty bands cut off at 100 eV, G₀W₀'s gap is an unconverged 1.05 eV. Extrapolating the mesh, from 12 and 27 points, changes that by +0.03 eV. Extrapolating the basis, by runs with harder PAW files and cutoffs of up to 260 eV on a coarser mesh, and by a remainder that is fitted to higher cutoffs in small cells, changes it by +0.07 eV. The numerical error is about ±0.06 eV, mostly from the basis."]}, "run_times": {"this_property": ["G₀W₀@r²SCAN quasiparticle energies with their ground state, 4 runs (10 atoms): from 12 s (3 k-points, 799 bands, 100 eV screening cutoff) to 55 s (3 k-points, 1,618 bands, 165 eV screening cutoff) on 4 vCPUs (AMD EPYC), summing to 1.9 min.", "G₀W₀@r²SCAN quasiparticle energies with their ground state, 2 runs (10 atoms): 13 s (3×3×3 k-mesh, 799 bands, 100 eV screening cutoff) and 1.8 min (3 k-points, 3,120 bands, 260 eV screening cutoff) on 16 vCPUs (AMD EPYC).", "r²SCAN+rVV10 single point with band energies (10 atoms, 81 k-points, bands at 7 k-points): 20 s on 4 vCPUs (Intel Xeon Platinum 8259CL).", "r²SCAN single point, 2 runs (10 atoms): 10 s (4×4×4 k-mesh) and 15 s (150 k-points) on 4 vCPUs (AMD EPYC).", "r²SCAN single point with band energies (10 atoms, 81 k-points, bands at 65 k-points): 20 s on 16 vCPUs (Intel Xeon).", "r²SCAN single point with band energies, 3 runs (10 atoms, 81 k-points): from 15 s (bands at 21 k-points) to 24 s (bands at 54 k-points) on 4 vCPUs (AMD EPYC), summing to 57 s.", "r²SCAN+SOC single point with band energies (10 atoms, 4×4×4 k-mesh, with a search for the band edges over many further k-points): 27 s on 4 vCPUs (AMD EPYC 9R45).", "Together these used 53 vCPU-minutes."]}}